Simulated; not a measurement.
{"subject": "a clean grain boundary", "material": "Mo (bcc)", "boundary": "Σ27 (552)[1-10] symmetric tilt boundary", "method": "Plane-wave PAW DFT in our DFT code, at 0 K, without vibrations or spin–orbit coupling. The cell is a periodic bicrystal of 60 atoms, with two equivalent boundaries about 13 Å apart. r²SCAN relaxed its atoms (to 0.01 eV/Å, from a shaken start in place of the program's test for saddles) and its third vector, with the other two held at r²SCAN's bulk lattice. The boundary's energy is the bicrystal's excess over the perfect crystal, on the same k-points in the plane. The work of separation is the energy to part one boundary into two faces in the same repeat, so it has no plastic work and no larger reconstruction. The faces are as the cut leaves them, and may keep part of the boundary. r²SCAN relaxed the faces on a coarser mesh, and their energy is on the bicrystal's. The values in PBEsol and RPBE are single points on r²SCAN's structures, scaled evenly to each method's own bulk volume. The bicrystal's mesh has 96 k-points, a Gaussian smearing of 0.15 eV is extrapolated to none, and the smooth cutoff's middle is 450 eV in r²SCAN, 450 eV in PBEsol and 450 eV in RPBE. The search for lower electronic states was on for these energies.", "search": "Potentials only proposed the structures. 1,679 trials, many with annealing, varied the grains' slide and the boundary's number of atoms, in repeats of up to 2 coincidence cells. Most ran on the learned potential NEP89, and the learned potential PET-MAD ranked the best. The first two searches, which were independent, ended on the same energy. r²SCAN relaxed 5 candidates, and this is the lowest that ended soundly, or the simplest within 0.003 J/m² plus 0.7% of it. The cut is the weakest that the potential found among 36 flat and wavy ones.", "lab_check": "This sort missed its lab check, of clean boundaries in metals. The median of three of our higher-energy boundaries stood for a polycrystal. The energies were measured hot, and ours are at 0 K. Works of separation are unchecked.", "our_tests": "These are of samples from all our crystals. Of 62 boundaries searched again, about three times as long and from other seeds, 4 fell by 3 to 5% in energy and no other by over 1%. In 30, grains 1.7 times as thick changed the energy by 1.3% on average (at most 6.5%), and the excess volume by 0.03 Å (10% of its mean). Relaxing 13 again, with no symmetry and the program's own tolerances and test for saddles, left 12 within 0.5%, while one grain of the other transformed. On six, VASP's r²SCAN was within 3% of our DFT code's in the work of separation, and in the energy within 4%, or 0.003 J/m² for a twin of 0.02.", "geometry": {"relation": "The upper grain is the lower one turned by 180° about the boundary's normal.", "disorientation_deg": 31.6, "lower_grain's_directions": {"x": "[1-10]", "y": "[11-5]"}, "r²SCAN_lattice_constants_A": [3.151, 3.151, 3.151], "in_series": ["symmetric tilt about [1-10], at 148.4° (the tilt angle, which is 0° on (001))"]}, "boundary_energy_J_m2": {"r²SCAN": 2.22, "PBEsol": 2.162, "RPBE": 1.987}, "work_of_separation_J_m2": {"r²SCAN": 4.24, "PBEsol": 4.54, "RPBE": 3.64}, "agreement": "The methods agree on the sign of the boundary's energy, and span 10% of r²SCAN's value. The methods agree on the sign of the work of separation, and span 21% of r²SCAN's value.", "r²SCAN_form": {"about": "A bond joins atoms within 3.8 Å. An atom is disturbed if its nearest shells, of twelve or more atoms, lie, as a root mean square, over a tenth of the shortest bond from their places in either grain. A hole's radius is the distance from its middle to the nearest nucleus. Counts are for one boundary.", "excess_volume_A3_per_A2": 0.26, "repeat_in_coincidence_cells": 1, "repeat's_area_A2": 36.5, "the_boundary's_plane_is": "a glide plane", "disturbed_atoms_per_nm2": 32.9, "net_bonds_missing_per_nm2": 11.0, "bonds_cut_in_separation_per_nm2": 54.8, "shortest_distances_A": {"bicrystal": {"Mo–Mo": 2.42}, "bulk": {"Mo–Mo": 2.73}}, "roomiest_hole's_radius_A": {"bicrystal": 2.1, "bulk": 1.76}}, "r²SCAN_sites": {"about": "The 7 most disturbed of the boundary's unlike sites, and then the bulk's.", "columns": ["element", "height_over_the_boundary_A", "in_each_repeat", "bonds", "shortest_bond_A", "mean_bond_A", "voronoi_volume_A3", "bader_charge_e"], "rows": [["Mo", 0.62, 2, 11, 2.42, 2.8, 15.4, -0.21], ["Mo", 0.69, 2, 14, 2.71, 2.99, 16.9, -0.03], ["Mo", 1.03, 2, 15, 2.75, 3.06, 18.0, 0.15], ["Mo", 2.12, 2, 12, 2.53, 2.85, 15.8, -0.1], ["Mo", 1.73, 2, 14, 2.42, 2.99, 16.3, -0.01], ["Mo", 2.51, 2, 14, 2.71, 2.94, 16.4, 0.08], ["Mo", 2.94, 2, 14, 2.54, 2.91, 15.5, 0.0], ["Mo", "bulk", null, 14, 2.73, 2.91, 15.6, 0.0]]}, "r²SCAN_other_forms": [{"repeat_in_coincidence_cells": 2, "boundary_energy_J_m2": 2.217, "excess_volume_A3_per_A2": 0.19}, {"repeat_in_coincidence_cells": 2, "boundary_energy_J_m2": 2.348, "excess_volume_A3_per_A2": 0.29}], "r²SCAN_structure": {"about": "The relaxed bicrystal, in Cartesian Å. One boundary lies at z = 13.12, and the other at about 0.", "cell": [[4.456, 0.0, 0.0], [0.0, 8.186, 0.0], [0.0, 0.0, 26.249]], "atoms": ["Mo 0.00 3.65 0.62", "Mo 2.23 2.11 0.69", "Mo 0.00 0.53 1.03", "Mo 2.23 7.14 1.73", "Mo 0.00 5.69 2.12", "Mo 2.23 4.19 2.51", "Mo 0.00 2.62 2.94", "Mo 2.23 1.14 3.29", "Mo 0.00 7.82 3.76", "Mo 2.23 6.30 4.21", "Mo 0.00 4.78 4.66", "Mo 2.23 3.26 5.07", "Mo 0.00 1.74 5.47", "Mo 2.23 0.24 5.91", "Mo 0.00 6.90 6.35", "Mo 2.23 5.37 6.77", "Mo 0.00 3.86 7.21", "Mo 2.23 2.35 7.65", "Mo 0.00 0.83 8.06", "Mo 2.23 7.50 8.46", "Mo 0.00 5.98 8.91", "Mo 2.23 4.46 9.36", "Mo 0.00 2.96 9.83", "Mo 2.23 1.48 10.18", "Mo 0.00 8.09 10.62", "Mo 2.23 6.59 11.00", "Mo 0.00 5.14 11.40", "Mo 2.23 3.56 12.09", "Mo 0.00 1.98 12.43", "Mo 2.23 0.44 12.51", "Mo 0.00 4.53 13.74", "Mo 2.23 6.08 13.82", "Mo 0.00 7.66 14.16", "Mo 2.23 1.04 14.85", "Mo 0.00 2.50 15.25", "Mo 2.23 4.00 15.63", "Mo 0.00 5.57 16.06", "Mo 2.23 7.05 16.42", "Mo 0.00 0.37 16.89", "Mo 2.23 1.88 17.34", "Mo 0.00 3.41 17.78", "Mo 2.23 4.92 18.19", "Mo 0.00 6.44 18.59", "Mo 2.23 7.95 19.04", "Mo 0.00 1.28 19.48", "Mo 2.23 2.81 19.89", "Mo 0.00 4.33 20.34", "Mo 2.23 5.84 20.78", "Mo 0.00 7.35 21.18", "Mo 2.23 0.68 21.59", "Mo 0.00 2.21 22.04", "Mo 2.23 3.72 22.48", "Mo 0.00 5.23 22.96", "Mo 2.23 6.71 23.31", "Mo 0.00 0.10 23.74", "Mo 2.23 1.60 24.13", "Mo 0.00 3.05 24.52", "Mo 2.23 4.62 25.22", "Mo 0.00 6.20 25.56", "Mo 2.23 7.75 25.63"]}, "run_times": ["search for the boundary's low forms, on the learned potential NEP89 (in LAMMPS) and the learned potential PET-MAD, 2 runs: 294 to 362 s each on 16 vCPUs (AMD EPYC, Intel Xeon).", "r²SCAN relaxation of the bulk, in our DFT code (1 atoms): 12 s on 16 vCPUs (AMD EPYC).", "r²SCAN relaxation of one form of the boundary, with single points of it and of the perfect crystal, in our DFT code, 5 runs (56 to 122 atoms): 161 to 666 s each on 16 vCPUs (AMD EPYC).", "r²SCAN single points of the bicrystal and the perfect crystal, in our DFT code (60 atoms): 647 s on 16 vCPUs (AMD EPYC).", "search for the weakest cut, on the learned potential PET-MAD (60 atoms): 51 s on 16 vCPUs (AMD EPYC).", "r²SCAN relaxation and single point of the cleaved cell, in our DFT code (60 atoms): 648 s on 16 vCPUs (AMD EPYC).", "PBEsol relaxation of the bulk, in our DFT code (1 atoms): 13 s on 16 vCPUs (AMD EPYC).", "PBEsol single points of the bicrystal and the perfect crystal, in our DFT code (60 atoms): 330 s on 16 vCPUs (AMD EPYC).", "PBEsol single point of the cleaved cell, in our DFT code (60 atoms): 174 s on 16 vCPUs (AMD EPYC).", "RPBE relaxation of the bulk, in our DFT code (1 atoms): 13 s on 16 vCPUs (AMD EPYC).", "RPBE single points of the bicrystal and the perfect crystal, in our DFT code (60 atoms): 288 s on 16 vCPUs (AMD EPYC).", "RPBE single point of the cleaved cell, in our DFT code (60 atoms): 197 s on 16 vCPUs (AMD EPYC).", "r²SCAN single points of the bicrystal and the perfect crystal, in our DFT code, 2 runs (118 to 122 atoms): 920 to 1,009 s each on 32 vCPUs (AMD EPYC)."]}